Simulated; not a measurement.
{"formula": "BaFe2P2", "space_group": "I4/mmm", "property": "phonon spectrum", "method": {"name": "harmonic phonons by finite displacements in r²SCAN", "program": "The DFT code for the forces and phonopy 4.13 for the interpolation, with our own scripts for the force constants and sums", "known_error": "In our tests on crystals that r²SCAN makes magnetic metals, the highest optical frequency at Γ, without any longitudinal shift, was typically 4% from the measured one and at worst 19% (12 crystals), but it gave a stable ferromagnet (hcp Co) a large imaginary mode in two programs."}, "notes": ["The force constants are from frozen waves at 8 distinct wavevectors, on a superlattice that is at least 10 Å across.", "Its magnetic state has less symmetry than its space group, as has any distortion that comes with it, which can split modes, and where it makes two kinds of one named point, the softer is listed.", "The electrons are smeared by 0.15 eV, which weakens any anomaly that comes from the Fermi surface.", "The sums over the modes are given whether or not the crystal survives to each temperature, and leave out anharmonicity, thermal expansion, the electrons' part and the spins' part.", "The k-points can move a metal's low modes far: in our tests a denser mesh raised one by half in one metal, and made a large imaginary one real in another.", "An instability that the Fermi surface causes between the calculated wavevectors could be missed, as could a weak one to a uniform strain.", "The Debye temperature is that of a Debye spectrum with the same mean frequency, and can lie far from the usual one, which rests on the sound waves.", "The dispersion's lines are in the reciprocal axes of the conventional cell, and run from Γ up to the wave that doubles the primitive cell. A point with * is interpolated, which is least sure for the lowest branches, and can make a real mode imaginary. The moments make some equivalent directions unlike. Each line is only one of those, and its indices don't say which.", "Wavevectors q are in the reciprocal axes of the conventional cell.", "The remaining notes are on the crystal's structure and ground state.", "In square sheets of Fe in tetrahedra, r²SCAN gives moments that are too large, and often a gap. Real crystals with such sheets are mostly metals, with smaller moments or, as in FeSe and LiFeAs, no magnetic order.", "r²SCAN can give a metal moments that are too large, or that the real one lacks, and can choose the wrong order."], "caution": "Some of these results are doubtful; see the notes after them.", "values": {"has_imaginary_modes": false, "highest_frequency_cm-1": 355, "optical_frequencies_at_gamma_cm-1": [92, 94, 115, 134, 196, 217, 274, 320, 325, 346, 351, 353], "frequencies_at_zone_boundary_cm-1": {"q = (1/2, 0, 1/2)": [61, 78, 96, 126, 133, 136, 138, 207, 209, 296, 299, 326, 328, 344, 345], "q = (0, 0, 1)": [65, 66, 67, 68, 94, 110, 126, 195, 214, 248, 321, 344, 344, 351, 354], "q = (1/2, 1/2, 0)": [74, 99, 99, 125, 159, 176, 178, 180, 224, 293, 313, 321, 326, 332, 339]}, "dispersion_cm-1": {"(ζ, 0, 0)": {"ζ = 0": [0, 0, 0, 92, 95, 115, 134, 196, 217, 274, 320, 325, 346, 351, 353], "ζ = 1/4*": [53, 55, 87, 104, 110, 122, 142, 199, 210, 272, 322, 327, 336, 346, 350], "ζ = 1/2*": [61, 78, 96, 124, 134, 136, 140, 207, 209, 293, 303, 323, 330, 343, 346], "ζ = 3/4*": [64, 77, 78, 95, 120, 122, 141, 202, 208, 254, 322, 332, 342, 347, 348], "ζ = 1": [65, 66, 67, 68, 94, 110, 126, 195, 214, 248, 321, 344, 344, 351, 354]}, "(ζ, ζ, 0)": {"ζ = 0": [0, 0, 0, 92, 95, 115, 134, 196, 217, 274, 320, 325, 346, 351, 353], "ζ = 1/8*": [36, 46, 64, 102, 107, 111, 136, 199, 214, 271, 320, 325, 343, 347, 353], "ζ = 1/4*": [64, 78, 88, 107, 121, 145, 158, 205, 208, 272, 321, 322, 324, 345, 353], "ζ = 3/8*": [75, 94, 98, 116, 143, 159, 191, 192, 219, 291, 305, 318, 327, 336, 347], "ζ = 1/2": [77, 99, 101, 123, 158, 166, 180, 198, 225, 296, 311, 323, 324, 331, 338]}, "(0, 0, ζ)": {"ζ = 0": [0, 0, 0, 92, 95, 115, 134, 196, 217, 274, 320, 325, 346, 351, 353], "ζ = 1/4*": [18, 19, 30, 90, 93, 116, 133, 196, 217, 269, 320, 329, 346, 351, 353], "ζ = 1/2*": [36, 37, 58, 85, 88, 117, 130, 196, 216, 260, 320, 336, 345, 351, 354], "ζ = 3/4*": [52, 54, 77, 79, 81, 115, 127, 195, 214, 251, 321, 342, 344, 351, 354], "ζ = 1": [65, 66, 67, 68, 94, 110, 126, 195, 214, 248, 321, 344, 344, 351, 354]}}, "density_of_states": {"bin_width_cm-1": 20, "percent_of_modes": [0, 0, 2, 10, 9, 7, 9, 6, 3, 3, 10, 0, 1, 3, 3, 4, 17, 12]}, "mean_frequency_cm-1": 208, "mean_frequency_by_element_cm-1": {"Ba": 83, "Fe": 206, "P": 272}, "debye_temperature_of_the_mean_frequency_K": 398, "widest_gap_cm-1": 23, "branch_groups": [{"branches": 9, "range_cm-1": [0, 225], "kinetic_energy_percent": {"Fe": 49, "Ba": 33, "P": 18}}, {"branches": 6, "range_cm-1": [248, 355], "kinetic_energy_percent": {"P": 73, "Fe": 27}}], "zero_point_energy_meV_per_atom": 38.6, "vibrational_free_energy_meV_per_atom": {"50 K": 38, "100 K": 35, "200 K": 19, "298 K": -8, "600 K": -130, "1000 K": -350}, "vibrational_entropy_J_per_K_mol_atoms": {"50 K": 3.0, "100 K": 9.5, "200 K": 21.3, "298 K": 29.9, "600 K": 46.4, "1000 K": 59.0}, "isochoric_heat_capacity_J_per_K_mol_atoms": {"50 K": 6.1, "100 K": 13.2, "200 K": 20.3, "298 K": 22.6, "600 K": 24.3, "1000 K": 24.7}, "isochoric_specific_heat_at_298_K_J_per_g_K": 0.363, "mean_on_site_force_constant_N_per_m": {"Ba": 60, "Fe": 164, "P": 148}, "rms_displacement_along_one_axis_at_298_K_Å": {"Ba": 0.096, "Fe": 0.079, "P": 0.083}, "rms_displacement_along_one_axis_at_0_K_Å": {"Ba": 0.04, "Fe": 0.042, "P": 0.049}, "rms_displacement_by_axis_at_298_K_Å": {"Ba": {"c": 0.1, "perpendicular to c": 0.094}, "Fe": {"c": 0.087, "perpendicular to c": 0.075}, "P": {"c": 0.087, "perpendicular to c": 0.08}}}, "structure": {"cell": {"a": 3.899, "c": 12.69}, "sites": [["Ba", "2a", 0, 0, 0], ["Fe", "4d", 0, 0.5, 0.25], ["P", "4e", 0, 0, 0.3472]], "relaxed_in": "r²SCAN", "starting_structure": "a measured one from the Crystallography Open Database"}, "ground_state": {"method": "r²SCAN", "program": "dft", "energy_above_hull_meV_per_atom": 0, "magnetic_order": "antiferromagnetic"}, "notes_on_the_results": {"notes": ["The zone's boundary is listed only where a wave doubles the cell. The softest mode there has 100% of its kinetic energy on Ba, and moves the atoms mostly perpendicular to c. Ba moves furthest.", "It's calculated as a metal, without LO–TO splitting, so if the real crystal has a gap, the top of each band of modes may be too low.", "The forces are those of its calculated antiferromagnetic order at 0 K.", "The remaining notes are on the crystal's structure and ground state.", "Its volume ends 5% larger than in the measured structure from which it began, which is beyond the usual error.", "In its magnetic order, a distortion strains the crystal by up to 1.8%, which is averaged out in the structure that is given."]}, "run_times": {"this_property": ["r²SCAN single point, 36 runs (spin-polarised): from 14 s (10 atoms, 512 k-points) to 2.7 min (20 atoms, 256 k-points) on 16 vCPUs, summing to 43 min.", "phonopy, phonon spectrum and thermal properties from given force constants (5 atoms): 2 s on 4 vCPUs (AMD EPYC).", "phonopy, phonon density of states from given force constants (5 atoms): 2 s on 4 vCPUs (AMD EPYC).", "phonopy, phonon dispersion from given force constants (5 atoms): 1 s on 4 vCPUs (AMD EPYC).", "Together these used 12 vCPU-hours."]}}